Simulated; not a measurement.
{"material": "A free film of rutile (P4₂/mnm) GeO2 with (110) faces, 6 layers of cations thick, in a 2×1 cell, at its crystal's own lattice, bare, doped with 1 × (2 Y for Ge and 1 O vacancy) in the cell", "series": ["A free film of a compound in the phase rutile (P4₂/mnm) with (110) faces, 6 layers of cations thick, in a 2×1 cell, at its crystal's own lattice, bare, doped with 1 × (2 Y for the host's cation and 1 O vacancy) in the cell. What changes is the compound.", "A free film of rutile (P4₂/mnm) GeO2 with (110) faces, 6 layers of cations thick, in a 2×1 cell, at its crystal's own lattice, bare, doped with 1 × (a dopant's neutral group) in the cell. What changes is the dopant."], "method": "Plane-wave PAW DFT in VASP 6.6.1, with static nuclei and a 600 eV cutoff, on a neutral periodic film of Ge22Y2O47 with 14 Å of vacuum and a dipole correction. It was cut from the crystal's r²SCAN+rVV10 structure (indexed on a cell of 4.404, 4.404 and 2.875 Å at 90.0°, 90.0° and 90.0°), with a face of 5.749 × 6.228 Å at 90.0°. Energies are on a 3×3 k-mesh. Levels are on a 3×4 one with Γ, which can miss a band's edge, and so are HSE06's energies, as differences from r²SCAN+rVV10's. One-shot HSE06 is HSE06's energy and levels on r²SCAN+rVV10's orbitals, without self-consistency. There is no vibrational energy, substrate or electrode. The cell has 24 cation sites, 4 in each layer, so the dopants aren't dilute. At each depth the learned potential PET-MAD, with an electrostatic term of ours, searched their sites and surroundings, from the undoped film's r²SCAN+rVV10 structure. The dopants stay in the named layers of cations, or for an anion beside them, and anything that only balances their charge may lie about a layer further. The middle is only 2 layers under a face's, so it isn't the bulk. It is both central layers, which dopants may share, so the sign of the vacuum's step there can depend on which the search took. r²SCAN+rVV10 relaxed the lowest few, with every atom free and steps from PET-MAD, and the other functionals' values are single points on the lowest that keeps the phase, or failing that the lowest. For the solution energy the undoped film takes up 2 cations of bixbyite Y2O3 and gives off 2 cations of rutile GeO2. By our own mark, a doped film keeps its phase if the bonds of the half of its cations that lie furthest from the dopants are, as vectors, within 0.16 Å of the undoped film's on average.", "known_errors": ["r²SCAN+rVV10's segregation energies, against 4 estimated from annealed surfaces (Y in ZrO2 and Al2O3, Ca in MgO and Mg in Al2O3): 143% off on average (our mark is 50%), and 3 are too large in size; 4 of 4 have the right sign. This missed our marks. Their trends across dopants, and the solution energies, are unchecked.", "The crystals' ionisation energies in HSE06, one-shot or self-consistent, against 9 from photoemission on oxides and GaN: 7% off on average (our mark is 10%), and 3 are too large in size; the changes between them are 71% off (mark 50%), and 24 of 27 go the right way. This missed our marks.", "A search with twice the effort, from another seed, found a lower form, by over 0.05 eV a cell, in 3 of 35 of the dopants' depths that keep their phase. The largest gain was 1.05 eV a cell, or 70% of their mean solution energy.", "In PBEsol, Quantum ESPRESSO's energies for each area differ from VASP's by 1.1% on average, in 82 of our bare films.", "On average over the 15 of our bare GeO2 films that had both, one-shot HSE06 differs from self-consistent HSE06 by 0.5% in the energy for each area, +0.01 eV (+0.1%) in the ionisation energy and -0.02 eV (-0.6%) in the gap.", "A dopant's own empty level may be further off. One-shot gaps are wider than self-consistent ones by 10% in TiO2, 32% in CeO2, and within 5% of them in our other compounds that had both.", "A doped film often has several nearly tied forms, and which is lowest can change the vacuum's step by 1 eV, or as much as its whole size."], "doubts": ["Some of these results are doubtful; see the notes after them."], "thickness_at_the_crystal's_density_nm": 1.87, "segregation_energy_eV_per_Y": {"about": "The film's energy with the dopants there, over that with them in its middle.", "in the top layer": {"r²SCAN+rVV10": -1.416, "r²SCAN": -1.164, "PBEsol": -1.068, "LDA": -1.528, "one-shot HSE06": -1.063, "methods_agree_on_the_sign": "yes"}, "in the second layer": {"r²SCAN+rVV10": -0.123, "r²SCAN": 0.069, "PBEsol": 0.013, "LDA": -0.27, "one-shot HSE06": 0.177, "methods_agree_on_the_sign": "no"}}, "about_the_edges": "Against the vacuum beside each face. The film's own edges are its last filled and first empty levels, wherever in the film they lie.", "the_undoped_film's_own_edges_eV": {"r²SCAN+rVV10": {"top": {"ionisation_energy": 8.2, "electron_affinity": 6.05}, "bottom": {"ionisation_energy": 8.2, "electron_affinity": 6.05}, "gap": 2.15}, "one-shot HSE06": {"top": {"ionisation_energy": 9.08, "electron_affinity": 5.75}, "bottom": {"ionisation_energy": 9.08, "electron_affinity": 5.74}, "gap": 3.34}}, "about_the_sites": "Coordinations are Hoppe's effective ones, with their weighted bond lengths, and charges are Bader's. A vacancy's place is the undoped film's O site that is left over when the others are paired with the doped film's anions. Those often move so that two or more sites share the vacancy, and another of them, a few Å away, could then as well have been given.", "with_the_dopants": {"in the top layer": {"search": "PET-MAD relaxed 799 starts, of which 0 left the phase, and r²SCAN+rVV10 relaxed 1. Of PET-MAD's starts, 3 came from the forms that like dopants or hosts take.", "r²SCAN+rVV10_change_in_the_bonds_far_from_them_A": 0.01, "that_change_in_each_layer_from_the_top_A": [1.14, 0.18, 0.04, 0.01, 0.01, 0.0], "solution_energy_eV_per_Y": {"r²SCAN+rVV10": -0.042, "r²SCAN": -0.032, "PBEsol": -0.005, "LDA": -0.036, "one-shot HSE06": -0.108, "methods_agree_on_the_sign": "too close to tell"}, "change_from_the_undoped_film_in_the_top's_vacuum_over_the_bottom's_eV": {"r²SCAN+rVV10": -0.6, "r²SCAN": -0.6, "PBEsol": -0.55, "LDA": -0.54}, "the_film's_own_edges_eV": {"r²SCAN+rVV10": {"top": {"ionisation_energy": 7.58, "electron_affinity": 5.4}, "bottom": {"ionisation_energy": 8.18, "electron_affinity": 5.99}, "gap": 2.19}, "one-shot HSE06": {"top": {"ionisation_energy": 8.46, "electron_affinity": 5.08}, "bottom": {"ionisation_energy": 9.06, "electron_affinity": 5.68}, "gap": 3.38}}, "r²SCAN+rVV10_sites": [{"what": "Y", "depth_under_the_top_layer_A": -0.02, "coordination": 5.8, "bond_A": 2.246, "bader_charge_e": 2.23}, {"what": "Y", "depth_under_the_top_layer_A": -0.01, "distances_to_those_before_A": [3.02], "coordination": 5.9, "bond_A": 2.248, "bader_charge_e": 2.23}, {"what": "O vacancy", "depth_under_the_top_layer_A": 0.2, "distances_to_those_before_A": [1.28, 3.04]}]}, "in the second layer": {"search": "PET-MAD relaxed 799 starts, of which 0 left the phase, and r²SCAN+rVV10 relaxed 3. Of PET-MAD's starts, 3 came from the forms that like dopants or hosts take. The others ended +0.00 and +0.18 eV from this one.", "r²SCAN+rVV10_change_in_the_bonds_far_from_them_A": 0.01, "that_change_in_each_layer_from_the_top_A": [0.22, 1.01, 0.1, 0.02, 0.01, 0.01], "solution_energy_eV_per_Y": {"r²SCAN+rVV10": 1.251, "r²SCAN": 1.201, "PBEsol": 1.075, "LDA": 1.221, "one-shot HSE06": 1.131, "methods_agree_on_the_sign": "yes"}, "change_from_the_undoped_film_in_the_top's_vacuum_over_the_bottom's_eV": {"r²SCAN+rVV10": -0.46, "r²SCAN": -0.46, "PBEsol": -0.42, "LDA": -0.42}, "the_film's_own_edges_eV": {"r²SCAN+rVV10": {"top": {"ionisation_energy": 7.7, "electron_affinity": 5.75}, "bottom": {"ionisation_energy": 8.17, "electron_affinity": 6.21}, "gap": 1.95}, "one-shot HSE06": {"top": {"ionisation_energy": 8.58, "electron_affinity": 5.43}, "bottom": {"ionisation_energy": 9.04, "electron_affinity": 5.89}, "gap": 3.15}}, "r²SCAN+rVV10_sites": [{"what": "Y", "depth_under_the_top_layer_A": 4.41, "coordination": 6.9, "bond_A": 2.3, "bader_charge_e": 2.27}, {"what": "Y", "depth_under_the_top_layer_A": 2.49, "distances_to_those_before_A": [3.56], "coordination": 5.2, "bond_A": 2.229, "bader_charge_e": 2.25}, {"what": "O vacancy", "depth_under_the_top_layer_A": 3.6, "distances_to_those_before_A": [2.96, 1.23]}]}, "in the middle": {"search": "PET-MAD relaxed 799 starts, of which 0 left the phase, and r²SCAN+rVV10 relaxed 3. Of PET-MAD's starts, 3 came from the forms that like dopants or hosts take. The others ended +0.08 and +0.39 eV from this one.", "r²SCAN+rVV10_change_in_the_bonds_far_from_them_A": 0.03, "that_change_in_each_layer_from_the_top_A": [0.01, 0.02, 0.09, 1.15, 0.25, 0.05], "solution_energy_eV_per_Y": {"r²SCAN+rVV10": 1.374, "r²SCAN": 1.132, "PBEsol": 1.062, "LDA": 1.491, "one-shot HSE06": 0.954, "methods_agree_on_the_sign": "yes"}, "change_from_the_undoped_film_in_the_top's_vacuum_over_the_bottom's_eV": {"r²SCAN+rVV10": 1.65, "r²SCAN": 1.66, "PBEsol": 1.53, "LDA": 1.53}, "the_film's_own_edges_eV": {"r²SCAN+rVV10": {"top": {"ionisation_energy": 8.17, "electron_affinity": 7.51}, "bottom": {"ionisation_energy": 6.51, "electron_affinity": 5.86}, "gap": 0.66}, "one-shot HSE06": {"top": {"ionisation_energy": 9.05, "electron_affinity": 7.21}, "bottom": {"ionisation_energy": 7.39, "electron_affinity": 5.55}, "gap": 1.84}}, "r²SCAN+rVV10_sites": [{"what": "Y", "depth_under_the_top_layer_A": 11.34, "coordination": 5.5, "bond_A": 2.295, "bader_charge_e": 2.3}, {"what": "Y", "depth_under_the_top_layer_A": 8.88, "distances_to_those_before_A": [3.59], "coordination": 7.0, "bond_A": 2.368, "bader_charge_e": 2.3}, {"what": "O vacancy", "depth_under_the_top_layer_A": 11.29, "distances_to_those_before_A": [2.77, 3.53]}]}}, "r²SCAN+rVV10_structure_with_the_dopants_in_the_top_layer": {"cell_A": [[5.749, 0.0, 0.0], [0.0, 6.228, 0.0], [0.0, 0.0, 32.4]], "fractional_positions": {"O": "0.7070 0.9964 0.7839; 0.2541 0.0403 0.7839; 0.2407 0.4876 0.7619; 0.7207 0.5488 0.7619; 0.9201 0.2290 0.7266; 0.0411 0.8074 0.7266; 0.4814 0.0173 0.7004; 0.4814 0.5166 0.6794; 0.9814 0.5173 0.6767; 0.7383 0.8246 0.6419; 0.2245 0.2088 0.6419; 0.2264 0.8246 0.6411; 0.7370 0.2088 0.6411; 0.4816 0.5166 0.6029; 0.9815 0.5167 0.6028; 0.4817 0.0166 0.5824; 0.9816 0.0165 0.5800; 0.2322 0.3217 0.5439; 0.7314 0.7111 0.5439; 0.7314 0.3218 0.5439; 0.2322 0.7110 0.5439; 0.9819 0.0164 0.5069; 0.4818 0.0164 0.5066; 0.9820 0.5163 0.4848; 0.4820 0.5163 0.4848; 0.2323 0.8225 0.4479; 0.7320 0.8225 0.4479; 0.7320 0.2100 0.4479; 0.2323 0.2100 0.4479; 0.9822 0.5163 0.4096; 0.4822 0.5163 0.4096; 0.9824 0.0164 0.3898; 0.4824 0.0164 0.3897; 0.2325 0.7130 0.3514; 0.7325 0.7130 0.3514; 0.2325 0.3196 0.3514; 0.7325 0.3196 0.3514; 0.4826 0.0162 0.3154; 0.9826 0.0162 0.3153; 0.4826 0.5167 0.2916; 0.9826 0.5167 0.2916; 0.7327 0.2022 0.2511; 0.2327 0.2021 0.2511; 0.2327 0.8307 0.2509; 0.7327 0.8307 0.2509; 0.4828 0.5158 0.2161; 0.9828 0.5158 0.2161", "Ge": "0.9805 0.0181 0.7617; 0.9808 0.5182 0.7342; 0.4816 0.0168 0.6454; 0.7284 0.5162 0.6410; 0.2344 0.5170 0.6410; 0.9816 0.0165 0.6355; 0.2357 0.0162 0.5440; 0.7277 0.0165 0.5440; 0.9818 0.5164 0.5440; 0.4818 0.5163 0.5437; 0.9822 0.0162 0.4489; 0.4822 0.0162 0.4483; 0.7322 0.5162 0.4469; 0.2321 0.5162 0.4469; 0.7328 0.0162 0.3537; 0.2323 0.0162 0.3537; 0.9826 0.5163 0.3491; 0.4826 0.5163 0.3491; 0.4827 0.0164 0.2597; 0.9827 0.0164 0.2597; 0.2329 0.5163 0.2492; 0.7329 0.5163 0.2492", "Y": "0.4446 0.7780 0.7493; 0.5167 0.2584 0.7490"}}, "notes_on_the_results": {"doubts": ["PET-MAD hasn't shown that the film with the dopants in the top layer returns to its phase with the host's own atoms put back, so its values may include a lasting rearrangement of the host.", "PET-MAD hasn't shown that the film with the dopants in the middle returns to its phase with the host's own atoms put back, so its values may include a lasting rearrangement of the host.", "With the dopants in the middle, the film is 1.7 Å thicker than undoped, so the values that count from there include that swelling, and needn't hold for dilute dopants."]}, "run_times": ["a crystal's r²SCAN+rVV10 relaxation in VASP, with steps from PET-MAD (6 atoms): 347 s on 16 vCPUs (AMD EPYC).", "a search of the faces with the learned potential PET-MAD, 4 runs (36 to 72 atoms): 103 to 192 s each on 16 vCPUs (AMD EPYC, Intel Xeon).", "a film's r²SCAN+rVV10 relaxation in VASP, with steps from PET-MAD (36 atoms): 1,713 s on 16 vCPUs (AMD EPYC).", "a film's r²SCAN+rVV10 relaxation in VASP, with steps from PET-MAD, 13 runs (71 to 72 atoms): 698 to 2,643 s each on 32 vCPUs (AMD EPYC, Intel Xeon).", "a search of the dopants' sites with the learned potential PET-MAD, 12 runs (71 atoms): 239 to 517 s each on 32 vCPUs (AMD EPYC, Intel Xeon).", "a search of the dopants' sites with the learned potential PET-MAD, 5 runs (71 atoms): 25 to 97 s each on 8 vCPUs (AMD EPYC, Intel Xeon).", "a film's single points in VASP, in r²SCAN+rVV10, r²SCAN, PBEsol and the LDA, with Bader's charges by critic2, 4 runs (71 to 72 atoms): 1,898 to 2,535 s each on 32 vCPUs (AMD EPYC).", "a film's one-shot HSE06 single point in VASP, after one in r²SCAN+rVV10, 4 runs (71 to 72 atoms): 2,023 to 3,250 s each on 32 vCPUs (AMD EPYC, Intel Xeon).", "a crystal's single points in VASP, in r²SCAN+rVV10, r²SCAN, PBEsol and the LDA, with Bader's charges by critic2 (12 atoms): 456 s on 8 vCPUs (AMD EPYC).", "a crystal's one-shot HSE06 single point in VASP, after one in r²SCAN+rVV10, 2 runs (6 to 12 atoms): 287 to 627 s each on 16 vCPUs (AMD EPYC, Intel Xeon).", "a crystal's r²SCAN+rVV10 relaxation in VASP, with steps from PET-MAD (40 atoms): 1,171 s on 32 vCPUs (AMD EPYC).", "a crystal's single points in VASP, in r²SCAN+rVV10, r²SCAN, PBEsol and the LDA, with Bader's charges by critic2 (40 atoms): 1,337 s on 32 vCPUs (AMD EPYC).", "a crystal's one-shot HSE06 single point in VASP, after one in r²SCAN+rVV10 (40 atoms): 1,946 s on 32 vCPUs (Intel Xeon).", "a crystal's single points in VASP, in r²SCAN+rVV10, r²SCAN, PBEsol and the LDA, with Bader's charges by critic2 (6 atoms): 267 s on 16 vCPUs (AMD EPYC).", "a film's r²SCAN+rVV10 single point in VASP, as a triplet (71 atoms): 4,671 s on 32 vCPUs (Intel Xeon)."]}